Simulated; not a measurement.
{"formula": "BaHfN2", "space_group": "P4/nmm", "property": "point defect", "of": {"defect": "O on N's site", "site": ["N", "2c", 0.25, 0.25, 0.679]}, "method": {"name": "HSE06 supercell at one k-point, with the atoms held where r²SCAN left them after a search in PBEsol, and corrected for its size", "program": "VASP 6.6.1, with our DFT code for the band gap and the permittivities, and pydefect 0.10.1 for the correction", "known_error": "Twenty donors' levels were 0.13 eV from measured ones on average, but the eight deeper than 0.1 eV were 0.3 off and the worst 1.2."}, "notes": ["Only the nearest neighbours are listed, so longer bonds may be left out.", "A shallow level's depth isn't the hybrid's own, since the model takes its mass and permittivity from the study in r²SCAN.", "The remaining notes are on the crystal's structure and ground state.", "The gap in r²SCAN is typically 20 to 30% too narrow, by our tests."], "caution": "Some of these results are doubtful; see the notes after them.", "structure": {"origin_choice": 2, "cell": {"a": 4.132, "c": 8.394}, "sites": [["Ba", "2c", 0.25, 0.25, 0.3486], ["Hf", "2c", 0.25, 0.25, 0.9145], ["N", "2a", 0.75, 0.25, 0], ["N", "2c", 0.25, 0.25, 0.679]], "relaxed_in": "r²SCAN", "starting_structure": "a calculated one from the Materials Project"}, "values": {"host_band_gap_eV": 2.29, "stable_charges": [1, 0], "transition_levels": [{"charges": "+1/0", "above_valence_band_eV": 2.29, "below_conduction_band_eV": 0.0, "kind": "shallow donor"}]}, "ground_state": {"method": "r²SCAN", "program": "our DFT code", "energy_above_hull_meV_per_atom": 0, "magnetic_order": "none"}, "notes_on_the_results": {"notes": ["Charges from +1 to −1 were calculated, in a supercell of 64 atoms whose images lie 11.7 Å apart. There, at one mean-value k-point, away from Γ, VASP relaxed eight defect structures with PBEsol, and then, with r²SCAN, the best at each charge that the defect held. A relaxation stops, often at its first step in the second functional, once it is predicted to gain under 4 meV more in the first or 8 meV in the second, and that gain is counted. One that runs out of steps may have up to 50 meV left. The size correction (after Kumagai and Oba) uses a static permittivity of 20 to 31 by axis. Of two sites it is on the one that is lowest at a charge of +1, by 1.07 eV in PBEsol. Its other charges were started only there, and on another site its levels may differ.", "VASP then ran HSE06 on two of the defect's structures and on the perfect cell, with the atoms held. Those are the states that were stable in r²SCAN or might become so, and the hybrid hasn't tested any other charge. The valence-band top is the perfect cell's highest level, moved by r²SCAN's step from its k-point to the true top, and the gap of 2.3 eV is HSE06's by our DFT code. These values leave out spin–orbit coupling, which narrows the ground state's gap by 0.07 eV.", "As the Fermi level rises through the gap, the defect's charge goes from +1 to 0. (+1/0) is shallow: no deeper state of its electron was found, and a hydrogen-like model with a calculated band mass of 0.33 free-electron masses binds it by under 0.01 eV. No negative state was found to be stable in the gap.", "Counting from the valence-band top, the study from r²SCAN's energies, in the same gap, has (+1/0) shallow, under 0.01 eV from the conduction-band bottom by a hydrogen-like model.", "At a charge of +1, it has 1 Hf at 1.96 Å and 1 Ba at 2.80 Å, where N had 1 Hf at 1.98 Å and 1 Ba at 2.77 Å.", "In HSE06 some of the charge is in a band at a charge of 0, so that state is left out.", "At a charge of −1 the extra electrons spread widely from each of the search's usual starting structures that settled in PBEsol, whose conduction band lies too low. So three distorted starting structures were relaxed again at a k-point where that band lies 0.68 eV higher. None gave a settled structure with those electrons localised in the gap. A DX centre isn't ruled out.", "These further numbers aren't settled. A state at a charge of 0 isn't counted, since some of the charge is in a band. If it is counted, then by HSE06's own states, at +1 and 0, (+1/0) lies 0.25 eV inside the conduction band. The energy of so spread an electron depends on the cell. At its one k-point, the perfect crystal's lowest empty level lies 0.51 eV above the conduction-band bottom, and the electron gains up to 0.11 eV by exchange with itself."]}, "run_times": {"this_property": ["Our DFT code, r²SCAN single point (8 atoms, 64 k-points): 10 s on 4 vCPUs (Intel Xeon Platinum 8488C).", "Our DFT code, HSE06 single point with band energies (8 atoms, 64 k-points, bands at 1 k-point): 25 s on 16 vCPUs (AMD EPYC).", "Our DFT code, r²SCAN single point with band energies (8 atoms, 128 k-points, bands at 4 k-points): 8 s on 4 vCPUs (AMD EPYC).", "Our DFT code, r²SCAN DFPT Γ-point phonons, permittivity and Born charges with their ground state (8 atoms, 100 k-points, further k-points of its own for the field's response): 25 s on 16 vCPUs (AMD EPYC).", "pydefect, finite-size charge corrections, 8 runs: 2 to 3 s each on 4 vCPUs (Intel Xeon), summing to 18 s.", "Its runs, timed or not, include those on the perfect crystal, and the semilocal search for the defect's structures."]}}